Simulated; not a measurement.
{"material": "amorphous Zr₀.₉Mg₀.₁O₁.₉ on monolayer MoS₂", "family": "amorphous insulators on monolayer channels", "design": {"channel": "MoS2", "host": "Zr", "guest": "Mg", "share": 0.1, "nitrogen": 0}, "what": "one periodic stack of amorphous Zr₀.₉Mg₀.₁O₁.₉ and monolayer MoS₂, with two interfaces", "formula": "Mg4Mo12Zr35H8O78S24", "method": "A stack is periodic, with one perfect trigonal prismatic sheet of 12 formula units between the two faces of a film of the insulator. The film was melted and quenched alone by the learned potential PET-MAD, with every mass set to 25 u, and four hydrogens on each face, which extra anions balance (two H₂O in an oxide). Restraints kept it within 21 Å, the anions apart, and each hydrogen on an anion near its face. That potential, with D3's dispersion, laid the sheet on the film and set the stack's height. Then r²SCAN+rVV10 relaxed its atoms for up to about eight steps at Γ, and r²SCAN at one other k-point lined up the sheet and the film's middle by the potentials at their atoms. The insulator's edges are medians over 6 cells of the glass alone, which PET-MAD quenched and r²SCAN relaxed. They are from PBE0 with 1/ε∞ of exact exchange, in one snapshot of PET-MAD's zero-point and 300 K vibrations. The sheet is cut from the 2H crystal, as r²SCAN+rVV10 relaxes that. Its edges are the free sheet's in HSE06, each moved as spin–orbit coupling moves r²SCAN's. The code is our DFT code, but for the crystal, the spin–orbit shifts and the glass's ε∞, which are VASP's.", "check_against_measurements": {"summary": "This method failed its check, against 20 barriers for holes by photoemission on MoS₂ and WS₂ of one or more layers. A change of insulator was 1.31 eV off (root mean square), where 0.5 was allowed and predicting no change gives 1.28. The values were 1.0 eV off, and the worst, one each of TiO₂ and ZnO, 2.5 eV. Three changes of channel on silica were 0.95 eV off, against 0.57. Six conduction edges by internal photoemission were from 0.4 eV too low to 1.4 eV too high. These figures are from before hydrogen was tethered to the anions in the melt. The channel's gap, which the barrier for electrons subtracts, is unchecked, as are the density, the permittivity and the bonds.", "properties": {}}, "caveats": ["The barriers rest on the dipoles of the film's faces, which the potential and the assumed amount of hydrogen set, and the standard errors leave that out. The potential feels no long-range field, and nothing keeps a film unpolarised. So a stack's barriers are for the film's middle, between faces whose own can differ by 2 eV. An insulator that is grown on a sheet may meet it quite differently, and its screening of the sheet's gap isn't included.", "A stack has a gap if r²SCAN gives it over 0.3 eV at its one k-point. The others are averaged in, and the mean is unsound if they are the majority.", "By our own rule, a cell is partly crystallised if its cations' strongest Bragg peak is over half a perfect crystal's. Glassy ones have 0.15 to 0.4 of it, and some lie between.", "The hybrid's gaps of these glasses can miss those of real films by about 2 eV either way. Silica's is 9.9 eV against a measured 8.9 (Afanas'ev and Stesmans, 2000).", "The quick quench leaves defects in some films, such as molecules of water, or silicon with under four anions."], "against_photoemission": "This very pair wasn't compared. In the check's ZrO₂ on monolayer MoS₂, the barrier for holes is 1.51 eV below one group's measured value. In the check's ZrO₂ on multilayer MoS₂, the barrier for holes is 0.23 eV above one group's measured value. Those two groups' measurements conflict by about 1.7 eV, once the calculated change with thickness is allowed for. This design may miss by another amount.", "this_stack": {"electron_barrier_ev": 1.826, "hole_barrier_ev": 1.605, "r2scan_gap_at_one_k_point_ev": 2.112}, "mean_of_all_stacks": {"electron_barrier_ev": 2.022, "hole_barrier_ev": 1.409, "percent_with_a_gap": 100.0}, "partly_crystallised": false, "strongest_bragg_peak_of_the_cations": 0.441, "closest_pair_across_without_hydrogen": {"atoms": "S–O", "angstrom": 2.94}, "hydrogens_on_no_anion": 0, "oxygens_with_two_or_more_hydrogens": 0, "quench_ps": 14.7, "structure_from_learned_potential": {"lattice_angstrom": [[11.0, 0.0, 0.0], [-5.5, 9.526, 0.0], [0.0, 0.0, 22.997]], "sites_fractional": [["Mo", 0.1581, 0.6598, 0.0627], ["S", 0.822, 0.3261, 0.9957], ["S", 0.824, 0.3276, 0.1309], ["Mo", 0.3225, 0.9914, 0.0637], ["S", 0.99, 0.66, 0.9955], ["S", 0.9917, 0.6611, 0.1292], ["Mo", 0.1566, 0.1607, 0.0619], ["S", 0.8227, 0.8261, 0.9954], ["S", 0.8226, 0.8259, 0.1309], ["Mo", 0.3229, 0.4945, 0.0618], ["S", 0.9889, 0.1599, 0.995], ["S", 0.9903, 0.1602, 0.1304], ["Mo", 0.4899, 0.8263, 0.0633], ["S", 0.1559, 0.4937, 0.9946], ["S", 0.1571, 0.4934, 0.1303], ["Mo", 0.4896, 0.3279, 0.0631], ["S", 0.1573, 0.9927, 0.9952], ["S", 0.1565, 0.9947, 0.1301], ["Mo", 0.6562, 0.6601, 0.063], ["S", 0.3241, 0.3274, 0.9943], ["S", 0.3214, 0.3288, 0.1283], ["Mo", 0.8227, 0.9924, 0.0631], ["S", 0.491, 0.6618, 0.995], ["S", 0.4892, 0.6594, 0.1304], ["Mo", 0.6568, 0.1593, 0.064], ["S", 0.3242, 0.8267, 0.9956], ["S", 0.3233, 0.8253, 0.1311], ["Mo", 0.8223, 0.4931, 0.0629], ["S", 0.4888, 0.1585, 0.9976], ["S", 0.4891, 0.1609, 0.1312], ["Mo", 0.9894, 0.827, 0.0628], ["S", 0.6563, 0.4938, 0.9953], ["S", 0.6561, 0.4943, 0.1308], ["Mo", 0.9903, 0.3273, 0.0628], ["S", 0.656, 0.9934, 0.9959], ["S", 0.6568, 0.9925, 0.1313], ["O", 0.8172, 0.6054, 0.3576], ["O", 0.5978, 0.7361, 0.6233], ["Zr", 0.2286, 0.5742, 0.7525], ["O", 0.1375, 0.0139, 0.5779], ["O", 0.0012, 0.4751, 0.3691], ["Zr", 0.5596, 0.0841, 0.5795], ["O", 0.7342, 0.2706, 0.3889], ["Mg", 0.4424, 0.6627, 0.4103], ["O", 0.6445, 0.7405, 0.3726], ["O", 0.8557, 0.5412, 0.6986], ["O", 0.534, 0.9127, 0.2824], ["Zr", 0.3944, 0.7257, 0.6281], ["O", 0.3981, 0.0576, 0.3701], ["O", 0.8243, 0.8213, 0.6892], ["O", 0.2938, 0.4348, 0.7839], ["Zr", 0.1827, 0.2109, 0.7643], ["O", 0.8321, 0.0446, 0.3043], ["O", 0.0929, 0.6511, 0.7867], ["Zr", 0.1334, 0.8488, 0.7638], ["Zr", 0.3817, 0.8556, 0.4771], ["O", 0.7362, 0.9903, 0.7459], ["O", 0.0707, 0.0194, 0.471], ["O", 0.0624, 0.26, 0.3761], ["Zr", 0.1603, 0.4972, 0.5316], ["O", 0.6107, 0.1655, 0.7484], ["O", 0.0135, 0.2209, 0.7763], ["O", 0.7785, 0.2435, 0.6603], ["O", 0.408, 0.7655, 0.79], ["O", 0.7378, 0.2484, 0.5398], ["O", 0.4972, 0.1823, 0.6359], ["O", 0.0147, 0.9348, 0.2534], ["O", 0.417, 0.8803, 0.5636], ["O", 0.1122, 0.3099, 0.5755], ["Zr", 0.4907, 0.5117, 0.744], ["Zr", 0.0549, 0.6168, 0.6509], ["O", 0.3374, 0.9909, 0.7757], ["O", 0.1364, 0.2923, 0.2619], ["O", 0.1865, 0.8582, 0.4705], ["Zr", 0.908, 0.2579, 0.4246], ["Zr", 0.0293, 0.9793, 0.6539], ["Zr", 0.7172, 0.6229, 0.4278], ["O", 0.9382, 0.6754, 0.5851], ["Zr", 0.8644, 0.5362, 0.7851], ["O", 0.3651, 0.2986, 0.5646], ["O", 0.929, 0.1551, 0.5029], ["O", 0.7129, 0.0193, 0.5759], ["O", 0.9713, 0.4461, 0.587], ["O", 0.9186, 0.1013, 0.6524], ["Zr", 0.3424, 0.8425, 0.3106], ["O", 0.3676, 0.5754, 0.5627], ["O", 0.0613, 0.4611, 0.7005], ["O", 0.3286, 0.1964, 0.4526], ["O", 0.5498, 0.8112, 0.4828], ["O", 0.2428, 0.3772, 0.4768], ["O", 0.5668, 0.2242, 0.8748], ["O", 0.6676, 0.6076, 0.5376], ["Zr", 0.8249, 0.4678, 0.531], ["O", 0.6452, 0.4234, 0.7733], ["Mg", 0.3683, 0.2565, 0.6461], ["Zr", 0.9926, 0.8342, 0.5197], ["O", 0.4367, 0.8351, 0.3875], ["O", 0.4945, 0.5234, 0.4397], ["O", 0.9769, 0.4278, 0.4792], ["O", 0.8664, 0.8752, 0.5793], ["Zr", 0.4232, 0.1988, 0.2964], ["Zr", 0.6587, 0.342, 0.6828], ["O", 0.657, 0.4155, 0.4691], ["O", 0.838, 0.9471, 0.8592], ["Zr", 0.8224, 0.8587, 0.785], ["O", 0.914, 0.6421, 0.4709], ["Zr", 0.461, 0.4839, 0.5263], ["Zr", 0.1714, 0.1871, 0.5239], ["Zr", 0.8468, 0.2144, 0.7424], ["O", 0.2286, 0.6524, 0.279], ["Zr", 0.3101, 0.347, 0.394], ["Mg", 0.0719, 0.6356, 0.4261], ["O", 0.893, 0.598, 0.2576], ["O", 0.7152, 0.4425, 0.6034], ["O", 0.3767, 0.3034, 0.2426], ["O", 0.3151, 0.9918, 0.2589], ["Zr", 0.7183, 0.9281, 0.657], ["Zr", 0.7377, 0.6514, 0.6203], ["O", 0.8614, 0.3583, 0.7987], ["O", 0.1807, 0.1739, 0.6767], ["O", 0.632, 0.6846, 0.7837], ["O", 0.9212, 0.7423, 0.8044], ["Zr", 0.9003, 0.2302, 0.5877], ["O", 0.9979, 0.936, 0.3651], ["Zr", 0.0308, 0.1015, 0.3003], ["O", 0.5305, 0.9279, 0.6632], ["O", 0.2557, 0.73, 0.6922], ["Zr", 0.5424, 0.2275, 0.4288], ["O", 0.2471, 0.6436, 0.4628], ["Zr", 0.4819, 0.2029, 0.8], ["O", 0.051, 0.9879, 0.7574], ["Zr", 0.8234, 0.4217, 0.3181], ["O", 0.9313, 0.3743, 0.2676], ["O", 0.2842, 0.1798, 0.8371], ["O", 0.2335, 0.1639, 0.3419], ["O", 0.6344, 0.2661, 0.2727], ["O", 0.0828, 0.8246, 0.6803], ["O", 0.3111, 0.5083, 0.3564], ["O", 0.3851, 0.5887, 0.695], ["Zr", 0.9738, 0.784, 0.3094], ["Zr", 0.7528, 0.9394, 0.4968], ["Mg", 0.4882, 0.9474, 0.7454], ["O", 0.199, 0.6572, 0.5867], ["O", 0.75, 0.0415, 0.4216], ["O", 0.4014, 0.2832, 0.7367], ["Zr", 0.1899, 0.9986, 0.4059], ["O", 0.823, 0.8134, 0.4671], ["Zr", 0.6596, 0.92, 0.3471], ["O", 0.5025, 0.3413, 0.3635], ["O", 0.4947, 0.0763, 0.4907], ["O", 0.5661, 0.4839, 0.6667], ["Zr", 0.1272, 0.4487, 0.3048], ["O", 0.1406, 0.8032, 0.3549], ["H", 0.2592, 0.975, 0.2242], ["H", 0.9313, 0.5883, 0.2213], ["H", 0.2917, 0.3128, 0.2436], ["H", 0.6568, 0.2083, 0.2485], ["H", 0.2586, 0.1678, 0.8775], ["H", 0.4784, 0.7486, 0.8072], ["H", 0.6187, 0.2415, 0.9101], ["H", 0.8488, 0.0157, 0.8874]]}, "structure_after_r2scan": {"lattice_angstrom": [[11.0, 0.0, 0.0], [-5.5, 9.526, 0.0], [0.0, 0.0, 22.997]], "sites_fractional": [["Mo", 0.1123, 0.5875, 0.0566], ["S", 0.7784, 0.2538, 0.9896], ["S", 0.7774, 0.254, 0.1254], ["Mo", 0.278, 0.9205, 0.057], ["S", 0.9442, 0.5871, 0.9888], ["S", 0.9455, 0.5872, 0.1238], ["Mo", 0.111, 0.0866, 0.0567], ["S", 0.7772, 0.7541, 0.9894], ["S", 0.7787, 0.7544, 0.1256], ["Mo", 0.2777, 0.4207, 0.0569], ["S", 0.9442, 0.0883, 0.9902], ["S", 0.9454, 0.0878, 0.1255], ["Mo", 0.4449, 0.7542, 0.0573], ["S", 0.1113, 0.4204, 0.9889], ["S", 0.1124, 0.422, 0.1253], ["Mo", 0.4448, 0.254, 0.057], ["S", 0.1113, 0.9203, 0.9887], ["S", 0.1116, 0.9204, 0.1246], ["Mo", 0.6115, 0.5876, 0.0578], ["S", 0.278, 0.2537, 0.9889], ["S", 0.2764, 0.2527, 0.1241], ["Mo", 0.7777, 0.9206, 0.0576], ["S", 0.4453, 0.5877, 0.9894], ["S", 0.4439, 0.5869, 0.1254], ["Mo", 0.6111, 0.087, 0.0572], ["S", 0.279, 0.7545, 0.9889], ["S", 0.278, 0.7541, 0.1251], ["Mo", 0.7771, 0.4203, 0.057], ["S", 0.444, 0.0864, 0.9894], ["S", 0.4449, 0.0877, 0.125], ["Mo", 0.9445, 0.7543, 0.0568], ["S", 0.611, 0.4219, 0.9895], ["S", 0.6111, 0.4202, 0.1254], ["Mo", 0.9453, 0.2551, 0.0577], ["S", 0.6115, 0.9205, 0.9893], ["S", 0.6111, 0.9206, 0.1255], ["O", 0.8278, 0.6267, 0.3593], ["O", 0.6108, 0.7555, 0.6255], ["Zr", 0.2401, 0.5919, 0.754], ["O", 0.1482, 0.0332, 0.5794], ["O", 0.0134, 0.4988, 0.3701], ["Zr", 0.5731, 0.1052, 0.5811], ["O", 0.7469, 0.2925, 0.3904], ["Mg", 0.4539, 0.6843, 0.4116], ["O", 0.6558, 0.7624, 0.374], ["O", 0.8691, 0.5609, 0.701], ["O", 0.547, 0.9446, 0.2851], ["Zr", 0.408, 0.7453, 0.6298], ["O", 0.4112, 0.0812, 0.3713], ["O", 0.838, 0.8408, 0.691], ["O", 0.3069, 0.454, 0.7859], ["Zr", 0.1958, 0.2299, 0.7669], ["O", 0.8441, 0.0559, 0.3034], ["O", 0.1037, 0.6695, 0.7874], ["Zr", 0.1445, 0.8688, 0.7668], ["Zr", 0.3936, 0.8769, 0.4788], ["O", 0.7528, 0.0103, 0.7475], ["O", 0.0826, 0.0398, 0.4729], ["O", 0.0706, 0.2803, 0.376], ["Zr", 0.1739, 0.5179, 0.5335], ["O", 0.6219, 0.1826, 0.751], ["O", 0.0278, 0.2418, 0.7782], ["O", 0.7908, 0.263, 0.6623], ["O", 0.4181, 0.7834, 0.7917], ["O", 0.7513, 0.2684, 0.5409], ["O", 0.5112, 0.2034, 0.6376], ["O", 0.0439, 0.9625, 0.2555], ["O", 0.4321, 0.9013, 0.565], ["O", 0.1246, 0.3298, 0.5772], ["Zr", 0.5031, 0.5316, 0.7456], ["Zr", 0.0676, 0.6373, 0.6524], ["O", 0.349, 0.0105, 0.7784], ["O", 0.1469, 0.3151, 0.2623], ["O", 0.1981, 0.8788, 0.4715], ["Zr", 0.9201, 0.2787, 0.4265], ["Zr", 0.0428, 0.9997, 0.6559], ["Zr", 0.729, 0.6444, 0.4297], ["O", 0.9516, 0.6967, 0.5872], ["Zr", 0.8768, 0.5561, 0.7878], ["O", 0.3767, 0.3182, 0.5664], ["O", 0.9411, 0.1754, 0.5042], ["O", 0.726, 0.0399, 0.5777], ["O", 0.9845, 0.4665, 0.5886], ["O", 0.9324, 0.1225, 0.6544], ["Zr", 0.3537, 0.8682, 0.3122], ["O", 0.381, 0.5947, 0.5645], ["O", 0.0727, 0.4798, 0.7021], ["O", 0.3403, 0.2176, 0.4538], ["O", 0.563, 0.8332, 0.4836], ["O", 0.2545, 0.3971, 0.4785], ["O", 0.584, 0.2424, 0.878], ["O", 0.6811, 0.6276, 0.54], ["Zr", 0.8369, 0.4877, 0.5325], ["O", 0.6583, 0.4415, 0.7749], ["Mg", 0.3822, 0.2777, 0.6481], ["Zr", 0.0046, 0.8544, 0.5215], ["O", 0.4461, 0.8561, 0.389], ["O", 0.5068, 0.5449, 0.4415], ["O", 0.9903, 0.4501, 0.4806], ["O", 0.8781, 0.8959, 0.5816], ["Zr", 0.4359, 0.2219, 0.2967], ["Zr", 0.6728, 0.3626, 0.6848], ["O", 0.6675, 0.4356, 0.4708], ["O", 0.8477, 0.9617, 0.8619], ["Zr", 0.8333, 0.8773, 0.7867], ["O", 0.9257, 0.6625, 0.4727], ["Zr", 0.475, 0.5037, 0.5283], ["Zr", 0.184, 0.208, 0.5255], ["Zr", 0.8604, 0.234, 0.7442], ["O", 0.2429, 0.676, 0.2819], ["Zr", 0.3251, 0.3697, 0.3956], ["Mg", 0.0843, 0.6561, 0.4284], ["O", 0.912, 0.6251, 0.2591], ["O", 0.7301, 0.4626, 0.6056], ["O", 0.3905, 0.3268, 0.2426], ["O", 0.3224, 0.0148, 0.2595], ["Zr", 0.732, 0.9478, 0.6584], ["Zr", 0.7518, 0.6715, 0.6227], ["O", 0.8715, 0.3759, 0.8007], ["O", 0.1943, 0.1934, 0.6792], ["O", 0.644, 0.7034, 0.7857], ["O", 0.9332, 0.7613, 0.8062], ["Zr", 0.9138, 0.2511, 0.59], ["O", 0.0105, 0.9598, 0.3671], ["Zr", 0.046, 0.1256, 0.3009], ["O", 0.5443, 0.9469, 0.6653], ["O", 0.2684, 0.7485, 0.6937], ["Zr", 0.5555, 0.2484, 0.4299], ["O", 0.2603, 0.6645, 0.465], ["Zr", 0.4949, 0.2217, 0.8019], ["O", 0.0628, 0.0077, 0.7598], ["Zr", 0.8362, 0.4459, 0.3193], ["O", 0.9437, 0.3995, 0.2682], ["O", 0.2991, 0.2008, 0.84], ["O", 0.2471, 0.187, 0.3429], ["O", 0.6467, 0.2873, 0.274], ["O", 0.097, 0.8459, 0.6828], ["O", 0.3223, 0.5281, 0.3581], ["O", 0.3954, 0.6047, 0.696], ["Zr", 0.9848, 0.8066, 0.3122], ["Zr", 0.7655, 0.9608, 0.4987], ["Mg", 0.496, 0.9649, 0.7465], ["O", 0.213, 0.6783, 0.5884], ["O", 0.7628, 0.063, 0.4225], ["O", 0.4155, 0.3041, 0.7386], ["Zr", 0.2023, 0.0218, 0.4078], ["O", 0.8347, 0.8341, 0.4691], ["Zr", 0.6722, 0.9427, 0.3483], ["O", 0.5149, 0.3631, 0.3646], ["O", 0.5067, 0.0978, 0.4923], ["O", 0.5797, 0.5038, 0.6683], ["Zr", 0.1385, 0.4714, 0.3062], ["O", 0.1523, 0.8267, 0.3562], ["H", 0.2334, 0.9944, 0.2416], ["H", 0.9487, 0.6114, 0.223], ["H", 0.3069, 0.3382, 0.2421], ["H", 0.6701, 0.229, 0.2504], ["H", 0.2815, 0.2043, 0.8809], ["H", 0.4892, 0.7687, 0.8098], ["H", 0.6766, 0.2675, 0.8911], ["H", 0.8748, 0.0339, 0.8906]]}, "definitions": "The barrier for holes is the channel's valence edge less the insulator's, and that for electrons is the insulator's conduction edge less the channel's. By our own rule, the glass's valence edge passes over one filled level for every 20 anions, which in oxides usually puts it 0.2 to 0.7 eV under the highest, and with nitrogen can put it further. Its conduction edge passes over up to as many empty levels that are spread over fewer than ten atoms.", "run_times": ["r²SCAN and HSE06 on the channel in our DFT code, 2 runs (3 to 12 atoms): 8 to 30 s each on 16 vCPUs (AMD EPYC, Intel Xeon).", "melt, quench and vibrations of the glass with PET-MAD, 6 runs (104 atoms): 2,527 to 2,628 s each on 4 vCPUs (AMD EPYC).", "r²SCAN relaxation of the glass in our DFT code, 6 runs (104 atoms): 164 to 568 s each on 16 vCPUs (AMD EPYC).", "levels of the glass in our DFT code, once with HSE06 and twice with dielectric-dependent PBE0, 6 runs (104 atoms): 197 to 679 s each on 16 vCPUs (AMD EPYC, Intel Xeon).", "melt and quench of the film with PET-MAD, 16 runs (125 atoms): 1,475 to 3,517 s each on 4 vCPUs (AMD EPYC).", "relaxation of the sheet on the film with PET-MAD and D3, 16 runs (161 atoms): 392 to 826 s each on 4 vCPUs (AMD EPYC).", "r²SCAN+rVV10 relaxation of the stack in our DFT code, 16 runs (161 atoms): 52 to 155 s each on 16 vCPUs (AMD EPYC, Intel Xeon)."]}